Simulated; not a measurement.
{"formula": "BiO2", "space_group": "Pmc2_1", "property": "dielectric response", "method": {"name": "r²SCAN perturbation theory, at 0 K", "program": "dft", "known_error": "In our tests of r²SCAN on salts of Pb or Bi, without spin–orbit coupling, the static permittivity was typically 17% from the measured one and up to 68% (12 crystals), and no electronic permittivity under 10 was compared with a measurement."}, "notes": ["r²SCAN can greatly overstate the polar distortion of a salt of Pb or Bi, and the frequencies and the static permittivity may then be well off.", "The indices and the reflectance, at normal incidence, hold well below the gap and above the vibrations, and the polarisability is by Clausius and Mossotti's relation. A single permittivity is a mean over directions, and the single index and the reflectance follow from the mean electronic permittivity. The principal indices are listed lowest first, and the birefringence is their spread.", "Tensors have x along a and y in the plane of a and b, and a Born tensor is that of the atom at its site's listed position, with a row for each direction of the field. An element's sites are numbered in the structure's order.", "The listed frequencies are harmonic, at Γ and transverse, with each degenerate set given once. Stability away from Γ wasn't calculated.", "The static permittivity is for a cell that keeps its shape, so it leaves out any part from a piezoelectric strain."], "caution": "Some of these results are doubtful; see the notes after them.", "values": {"static_permittivity": 16.2, "electronic_permittivity": 5.54, "ionic_permittivity": 10.6, "refractive_index": 2.35, "principal_refractive_indices": [2.273, 2.289, 2.491], "birefringence": 0.218, "reflectance_below_the_gap": 0.163, "electronic_polarisability_Å3_per_formula_unit": 7.56, "static_permittivity_tensor": [[21.9, 0, 0], [0, 13.2, 0], [0, 0, 13.4]], "electronic_permittivity_tensor": [[6.2, 0, 0], [0, 5.17, 0], [0, 0, 5.24]], "born_charges_e": [{"site": "Bi1", "mean": 4.47, "tensor": [[6.08, 0, 0], [0, 4.35, 0.34], [0, 0.58, 3.0]]}, {"site": "Bi2", "mean": 4.58, "tensor": [[6.05, 0, 0], [0, 3.67, -0.53], [0, -0.67, 4.02]]}, {"site": "Bi3", "mean": 4.3, "tensor": [[5.09, 0, 0], [0, 4.01, 0.28], [0, 0.19, 3.79]]}, {"site": "Bi4", "mean": 4.45, "tensor": [[4.97, 0, 0], [0, 4.04, -0.21], [0, -0.37, 4.33]]}, {"site": "O1", "mean": -2.32, "tensor": [[-2.63, 0, 0], [0, -3.29, -1.17], [0, -0.8, -1.05]]}, {"site": "O2", "mean": -2.24, "tensor": [[-2.93, 0, 0], [0, -2.31, 0.98], [0, 0.38, -1.48]]}, {"site": "O3", "mean": -2.21, "tensor": [[-2.93, 0, 0], [0, -1.91, -0.5], [0, -1.16, -1.79]]}, {"site": "O4", "mean": -2.31, "tensor": [[-2.39, 0, 0], [0, -0.72, -0.14], [0, 0.66, -3.83]]}, {"site": "O5", "mean": -2.15, "tensor": [[-3.01, 0, 0], [0, -0.99, -0.14], [0, -0.57, -2.45]]}, {"site": "O6", "mean": -2.12, "tensor": [[-2.63, 0, 0], [0, -2.48, -0.8], [0, -0.51, -1.25]]}, {"site": "O7", "mean": -2.14, "tensor": [[-2.73, 0, 0], [0, -1.84, 0.65], [0, 0.94, -1.85]]}, {"site": "O8", "mean": -2.3, "tensor": [[-2.94, 0, 0], [0, -2.53, -0.89], [0, -0.83, -1.45]]}], "infrared_active_frequencies_cm-1": [25, 26, 38, 52, 57, 62, 76, 82, 83, 91, 97, 102, 108, 150, 151, 156, 156, 167, 167, 169, 176, 240, 242, 246, 262, 269, 273, 328, 350, 350, 351, 354, 359, 364, 369, 374, 383, 395, 397, 420, 423, 426, 428, 442, 464, 488, 497, 500, 503, 508, 534, 538, 551, 596, 618, 631, 634], "permittivity_that_each_adds": [0.36, 0.13, 0.0, 0.02, 0.0, 0.64, 0.0, 0.33, 0.13, 0.22, 0.0, 0.22, 0.19, 0.02, 0.16, 0.07, 0.17, 0.11, 0.08, 0.0, 0.13, 0.02, 0.02, 4.4, 0.1, 0.01, 0.2, 0.0, 0.32, 0.01, 0.01, 0.22, 0.09, 0.52, 0.21, 0.2, 0.39, 0.18, 0.18, 0.02, 0.0, 0.02, 0.01, 0.02, 0.08, 0.09, 0.01, 0.04, 0.05, 0.04, 0.02, 0.01, 0.0, 0.0, 0.08, 0.01, 0.03], "other_optical_frequencies_cm-1": [40, 41, 78, 79, 250, 263, 327, 340, 360, 375, 419, 427], "highest_polar_longitudinal_frequency_cm-1": 648}, "structure": {"cell": {"a": 3.413, "b": 11.507, "c": 10.723}, "sites": [["Bi", "2a", 0, 0.1807, 0], ["Bi", "2a", 0, 0.3056, 0.4818], ["Bi", "2b", 0.5, 0.0928, 0.6482], ["Bi", "2b", 0.5, 0.399, 0.1583], ["O", "2a", 0, -0.0089, 0.5463], ["O", "2a", 0, 0.2234, 0.6569], ["O", "2a", 0, 0.3621, 1.0216], ["O", "2a", 0, 0.352, 0.2985], ["O", "2b", 0.5, 0.1675, 0.8791], ["O", "2b", 0.5, 0.2077, 0.1286], ["O", "2b", 0.5, 0.1847, 0.4634], ["O", "2b", 0.5, 0.4125, 0.5272]], "relaxed_in": "r²SCAN", "starting_structure": "a calculated one from the Materials Project"}, "ground_state": {"method": "r²SCAN", "program": "dft", "energy_above_hull_meV_per_atom": 136, "magnetic_order": "none"}, "notes_on_the_results": {"notes": ["Of the 10.6 that the ions add to the mean permittivity, 4.40 comes from the vibration at 246 cm⁻¹ (kinetic energy 89% O and 11% Bi). The lowest vibration that adds 0.1 or more is at 25 cm⁻¹ (88% Bi and 12% O), and adds 0.36. The polar vibrations' mean frequency, weighted by what each adds and taken over inverse squares, is 94 cm⁻¹.", "The lowest optical vibration's kinetic energy is 88% Bi and 12% O, and the highest one's 96% O.", "With so narrow a gap the electronic permittivity can be far off.", "The remaining notes are on the crystal's structure and ground state.", "The crystal's relaxation moved far from the starting structure.", "The crystal lies 136 meV per atom above another structure of this formula, a measured one (COD 9009765) in space group C2/c.", "At its size, the gap in r²SCAN is typically 20 to 40% too narrow, by our tests, and can be under half the real one."]}, "run_times": {"this_property": ["r²SCAN DFPT Γ-point phonons, permittivity and Born charges with their ground state (24 atoms, 81 k-points, 336-point k-mesh for the field's response in a reduced basis): 40 min on 16 vCPUs (AMD EPYC)."]}}